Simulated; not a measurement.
{"formula": "C9H15F6N3O3PRe", "space_group": "P2_1", "property": "Bader charges", "method": {"name": "r²SCAN+rVV10, with Bader's analysis of the density", "program": "our DFT code", "known_error": "In our tests on over 100 crystals, our DFT code's and VASP's mean charges of an element differed by 0.01 e in the median, and by about 0.3 e at most, in perchlorates, where our DFT code's match a calculation with all the electrons."}, "notes": ["Sites are numbered by element in the order of the structure's list, and are given only where an element's atoms differ by 0.05 e or more.", "A Bader charge is not an oxidation state: in a salt it's usually smaller, and in an alloy it also counts how the atoms share the space.", "Our own script averages the atoms' charges, and gives any maximum of the density on a bond between two like atoms of a non-metal or metalloid to those atoms.", "The values leave out spin–orbit coupling.", "The remaining notes are on the crystal's structure and ground state.", "In a crystal of molecules, the gap in r²SCAN+rVV10 was typically 35 to 45% narrower than by G₀W₀ in our tests.", "With spin–orbit coupling a gap in r²SCAN+rVV10 is usually too narrow, so it needn't be nearer the real one than the gap without."], "caution": "The crystal's structure or ground state is in some doubt; see the notes after the results.", "structure": {"cell": {"a": 8.107, "b": 12.148, "c": 8.188, "beta": 116.43}, "sites": [["N", "2a", 0.0969, 0, 0.2544], ["N", "2a", 0.1633, 0.5021, 0.6162], ["N", "2a", 0.1922, 0.3544, 0.8829], ["H", "2a", 0.0083, 0.2411, 0.9138], ["H", "2a", 0.0179, 0.1334, 0.4942], ["H", "2a", 0.0433, 0.7734, 0.3125], ["H", "2a", 0.057, 0.024, 0.6505], ["H", "2a", 0.0529, 0.3486, 0.496], ["H", "2a", 0.1095, 0.9143, 0.0393], ["H", "2a", 0.1686, 0.0609, 0.2296], ["H", "2a", 0.19, 0.9089, 0.4991], ["H", "2a", 0.2562, 0.5462, 0.5913], ["H", "2a", 0.2724, 0.8682, 0.2567], ["H", "2a", 0.2744, 0.3237, 1.0086], ["H", "2a", 0.2662, 0.2322, 0.7397], ["H", "2a", 0.2708, 0.3767, 0.5102], ["H", "2a", 0.2952, 0.0375, 0.5253], ["H", "2a", 0.4242, 0.3408, 0.836], ["Re", "2a", 0.2022, 0.5356, 0.8971], ["C", "2a", 0.003, 0.3083, 0.8231], ["C", "2a", 0.0229, 0.0439, 0.5091], ["C", "2a", 0.1304, 0.8963, 0.1776], ["C", "2a", 0.1639, 0.9947, 0.4569], ["C", "2a", 0.1867, 0.6919, 0.8686], ["C", "2a", 0.1879, 0.3832, 0.5839], ["C", "2a", 0.2036, 0.5445, 0.1299], ["C", "2a", 0.2778, 0.3211, 0.763], ["C", "2a", 0.4648, 0.5435, 0.0126], ["P", "2a", 0.4751, 0.2225, 0.3675], ["O", "2a", 0.1739, 0.7863, 0.8454], ["O", "2a", 0.1996, 0.5457, 0.2697], ["O", "2a", 0.3755, 0.0449, 0.9171], ["F", "2a", 0.2505, 0.2228, 0.2735], ["F", "2a", 0.3027, 0.7201, 0.5442], ["F", "2a", 0.4671, 0.2357, 0.1672], ["F", "2a", 0.4712, 0.0893, 0.344], ["F", "2a", 0.4765, 0.3541, 0.3873], ["F", "2a", 0.4818, 0.2082, 0.5655]], "relaxed_in": "r²SCAN+rVV10", "starting_structure": "a measured one from the Crystallography Open Database"}, "values": {"mean_charges_e": {"N": -1.11, "H": 0.14, "Re": 1.52, "C": 0.48, "P": 4.0, "O": -1.22, "F": -0.83}, "charges_of_unlike_sites_e": {"H1": 0.06, "H2": 0.03, "H3": 0.06, "H4": 0.08, "H5": 0.04, "H6": 0.06, "H7": 0.45, "H8": 0.06, "H9": 0.46, "H10": 0.06, "H11": 0.46, "H12": 0.05, "H13": 0.1, "H14": 0.08, "H15": 0.05, "C1": 0.29, "C2": 0.31, "C3": 0.31, "C4": 0.28, "C5": 0.84, "C6": 0.28, "C7": 0.84, "C8": 0.31, "C9": 0.86}, "mean_basin_volumes_Å3": {"N": 9.9, "H": 5.5, "Re": 13.8, "C": 8.8, "P": 2.1, "O": 19.9, "F": 14.4}}, "ground_state": {"method": "r²SCAN+rVV10", "program": "our DFT code", "energy_above_hull_meV_per_atom": 167, "magnetic_order": "none"}, "notes_on_the_results": {"notes": ["The basins leave out 2% of the cell, where the density is under 0.001 electrons per bohr³.", "The remaining notes are on the crystal's structure and ground state.", "Its volume ends 5% smaller than in the measured structure from which it began. The calculation leaves out thermal and zero-point expansion.", "The ground state's band edges weren't searched for again with spin–orbit coupling, so its gap with that may be too wide."]}, "run_times": {"this_property": ["Our DFT code, r²SCAN+rVV10 single point with Bader charges (76 atoms, 63 k-points): 1.9 min on 16 vCPUs (Intel Xeon)."]}}